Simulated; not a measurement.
{"conductor": "Ru (hcp)", "boundary": "(11-24)[1-100] symmetric tilt boundary", "disorientation_deg": 76, "guest": "Cl", "series": ["The resistance that guests add to the (11-24)[1-100] symmetric tilt boundary of Ru (hcp)", "The resistance that Cl adds to conductors' grain boundaries"], "method": "Landauer transmission at zero bias between two semi-infinite perfect crystals, from plane-wave PAW DFT in our DFT code, in r²SCAN, PBEsol and LAK (the meta-GGA of Lebeda, Aschebrock and Kümmel), all on one structure. The junction's potential comes from a slab of 118 atoms, with about 15 Å or more of each crystal, k-points that span 38 Å or more, a Gaussian smearing of 0.1 eV and no search for lower electronic states. Each crystal's potential comes from a bulk run of its own. The plane waves fade out smoothly around 450 eV in r²SCAN, 390 eV in PBEsol and 570 eV in LAK. The conductance per area, G, is averaged over the electrons' energies at 300 K, with the atoms at rest, and is summed over 608 inequivalent k-points in r²SCAN, which the program refined. With G₁ and G₂ the perfect crystals' ballistic conductances, the specific resistance is 1/G − (1/G₁ + 1/G₂)/2, a formula that takes the arriving electrons' directions to be randomised. 1 fΩ m² is 10⁻¹⁵ Ω m². Those sizes and methods are of the cell with 3.1 guests per nm². The clean boundary has the same cutoffs, in its own repeat.", "structure_found_by": "The clean boundary is flat, ordered and at 0 K. 1,062 trials on interatomic potentials, ranked by the learned potential PET-MAD, proposed its forms. r²SCAN relaxed the best in a periodic bicrystal, whose boundaries are about 13 Å apart, and this is the lowest that ended soundly, or the simplest that ties with it. It was then set between two perfect crystals at r²SCAN's lattice, which were held at the offset of that bicrystal's grains, and r²SCAN relaxed the 20 Å between them again, in a slab with about 7 Å or more of each. At 1.55 guests per nm², a learned potential proposed the guest's sites, r²SCAN relaxed 7 of them, and the lowest sound one was taken. Each denser cell starts from that site in a smaller repeat, with no new search, so it needn't be the lowest form at its coverage, and whether it would form wasn't calculated. Every cell was relaxed as a bicrystal with guests at one of its two boundaries, whose grains could part and slide, and then between perfect crystals as the clean one was. The guests are an ordered array, and not a random one. The dilute guest had no moment over 0.1 μB, so no cell has spin.", "tests": "On 15 ordered grain boundaries in 11 conductors, 25 Å of each crystal in the slab changed the resistance by at most 0.5%. Relaxing a region about 10 Å thicker around each of those boundaries changed its resistance by at most 2%. As a second code, SIESTA with TBtrans repeated 200 of our smaller ordered boundaries in PBEsol, on the same structures and by the same formula. Of those, 95 had a guest, and 183 were drawn at random. It gave no result on 2 more. Our DFT code's whole resistance differed from SIESTA's by a median 1.3%, and by at most 20%. In seven null tests, in which the guest was the host's own atom in a shaken supercell, the resistance came within 1.5% of the clean boundary's, and our margin for a real change is twice that. Without the refined run, what the guests add in the main method moved by a median 0.2% of the clean boundary's resistance, and by at most 3%, in 51 cells of 19 cases. A null test at copper's coherent twin was then 3.6% off, so without that run the margin is 7% at a boundary that reflects under a tenth.", "lab_check": "We found no usable measurement of what a known amount of an impurity adds to a boundary's resistance. On elemental metals' clean boundaries this method missed its lab check, as in earlier studies, since real polycrystals resisted up to several times as much.", "the_dilute_site": {"about": "In r²SCAN, PBEsol and RPBE, on r²SCAN's structures, scaled to each method's lattice, at a fixed length and at 0 K. A negative energy favours the boundary over the guest's lowest site in the bulk. In 20 tests, twice the area moved such an energy by about 0.04 eV on average (3 to 6% of the mean size), and by 0.2 eV at most. The lab check above isn't of these energies.", "sort": "in place of Ru", "distance_from_the_boundary's_plane_A": 1.24, "segregation_energy_eV": {"r²SCAN": -1.89, "PBEsol": -1.93, "RPBE": -1.71}}, "by_coverage": [{"guests_per_nm2": 1.55, "guests'_spacing_along_their_rows_and_between_those_A": [8.3, 7.7], "doubts": ["Some of these results are doubtful; see the notes after them."], "results": {"r²SCAN": {"specific_resistance_fOhm_m2": 0.779, "conductance_per_fOhm_m2": 0.7429, "perfect_crystal's_ballistic_conductance_per_fOhm_m2": 1.76, "percent_of_channels_reflected": 57.9, "program's_estimate_of_the_k_sum's_error_in_the_conductance_percent": 1.0}, "PBEsol": {"specific_resistance_fOhm_m2": 0.777, "conductance_per_fOhm_m2": 0.7422, "perfect_crystal's_ballistic_conductance_per_fOhm_m2": 1.75, "percent_of_channels_reflected": 57.7, "program's_estimate_of_the_k_sum's_error_in_the_conductance_percent": 1.0}, "LAK": {"specific_resistance_fOhm_m2": 0.788, "conductance_per_fOhm_m2": 0.7386, "perfect_crystal's_ballistic_conductance_per_fOhm_m2": 1.77, "percent_of_channels_reflected": 58.2, "program's_estimate_of_the_k_sum's_error_in_the_conductance_percent": 1.0}}, "clean_boundary's_specific_resistance_fOhm_m2": {"r²SCAN": 0.743, "PBEsol": 0.741, "LAK": 0.749}, "added_resistance_fOhm_m2": {"r²SCAN": 0.036, "PBEsol": 0.036, "LAK": 0.039}, "added_as_percent_of_the_clean": {"r²SCAN": 5, "PBEsol": 5, "LAK": 5}, "agreement": "All 3 methods with a value have it raise the resistance, by 5%.", "in_r²SCAN": {"guest's_neighbours_within_1.25_times_its_shortest_bonds_A": {"Ru": [2.32, 2.34, 2.4, 2.47, 2.57, 2.72]}, "widening_over_the_clean_boundary_A": -0.02, "grains'_slide_from_the_start_A": 0.04, "largest_change_in_a_distance_under_3.5_A_from_the_start_A": 0.02, "guest's_Bader_charge_e": -0.56}, "notes_on_the_results": {"doubts": ["In r²SCAN and PBEsol and LAK this cell or the clean one lacks the second, refined self-consistent run, so their difference is less sure.", "In the transmission's longer slab r²SCAN leaves a force of 0.17 eV/Å on a relaxed atom."]}}, {"guests_per_nm2": 3.1, "guests'_spacing_along_their_rows_and_between_those_A": [4.7, 6.9], "doubts": ["Some of these results are doubtful; see the notes after them."], "results": {"r²SCAN": {"specific_resistance_fOhm_m2": 0.879, "conductance_per_fOhm_m2": 0.6914, "perfect_crystal's_ballistic_conductance_per_fOhm_m2": 1.76, "percent_of_channels_reflected": 60.7, "program's_estimate_of_the_k_sum's_error_in_the_conductance_percent": 0.9}, "PBEsol": {"specific_resistance_fOhm_m2": 0.878, "conductance_per_fOhm_m2": 0.6903, "perfect_crystal's_ballistic_conductance_per_fOhm_m2": 1.75, "percent_of_channels_reflected": 60.6, "program's_estimate_of_the_k_sum's_error_in_the_conductance_percent": 0.8}, "LAK": {"specific_resistance_fOhm_m2": 0.89, "conductance_per_fOhm_m2": 0.6869, "perfect_crystal's_ballistic_conductance_per_fOhm_m2": 1.77, "percent_of_channels_reflected": 61.1, "program's_estimate_of_the_k_sum's_error_in_the_conductance_percent": 0.9}}, "clean_boundary's_specific_resistance_fOhm_m2": {"r²SCAN": 0.743, "PBEsol": 0.741, "LAK": 0.749}, "added_resistance_fOhm_m2": {"r²SCAN": 0.136, "PBEsol": 0.136, "LAK": 0.141}, "added_as_percent_of_the_clean": {"r²SCAN": 18, "PBEsol": 18, "LAK": 19}, "agreement": "All 3 methods with a value have it raise the resistance, by 18% to 19%.", "in_r²SCAN": {"guest's_neighbours_within_1.25_times_its_shortest_bonds_A": {"Ru": [2.3, 2.32, 2.36, 2.44, 2.7, 2.76, 2.86]}, "widening_over_the_clean_boundary_A": 0.02, "grains'_slide_from_the_start_A": 0.15, "largest_change_in_a_distance_under_3.5_A_from_the_start_A": 0.28, "guest's_Bader_charge_e": -0.55}, "notes_on_the_results": {"doubts": ["In r²SCAN and PBEsol and LAK this cell or the clean one lacks the second, refined self-consistent run, so their difference is less sure.", "In the transmission's longer slab r²SCAN leaves a force of 0.17 eV/Å on a relaxed atom."]}}], "the_boundary": {"about": "In r²SCAN, for the clean boundary in the periodic bicrystal. A bond joins atoms within 3.24 Å. An atom is disturbed if its neighbours lie, as a root mean square, over a tenth of the shortest bond from their places in either grain.", "lattice_constants_A": [2.704, 2.704, 4.262], "energy_J_m2": 1.985, "excess_volume_A3_per_A2": 0.33, "repeat's_area_A2": 32.3, "the_boundary's_plane_is": "a mirror", "disturbed_atoms_per_nm2": 31.0, "net_bonds_missing_per_nm2": 18.6, "shortest_distances_A": {"bicrystal": {"Ru–Ru": 2.32}, "bulk": {"Ru–Ru": 2.64}}}, "structure_at_3.1_guests_per_nm2": {"guest's_place_among_the_atoms_between_counted_from_0": 21, "repeat_in_the_plane_A": [[4.6836, 0.0, 0.0], [0.0, 6.8859, 0.0]], "lower_crystal": {"fills_the_heights_below_A": 3.088, "vectors_A": [[4.6836, 0.0, 0.0], [0.0, 6.8859, 0.0], [-2.3418, 1.0619, 0.8369]], "atoms_A": [["Ru", 0.392, 5.952, 4.344], ["Ru", 1.953, 4.633, 6.018]]}, "atoms_between_A": [["Ru", 4.294, 1.432, 3.515], ["Ru", 2.737, 4.877, 3.521], ["Ru", 1.955, 2.506, 4.341], ["Ru", 0.391, 5.946, 4.337], ["Ru", 4.292, 3.563, 5.184], ["Ru", 2.74, 0.121, 5.182], ["Ru", 1.958, 4.631, 6.013], ["Ru", 0.387, 1.189, 6.007], ["Ru", 2.739, 2.248, 6.862], ["Ru", 4.292, 5.675, 6.862], ["Ru", 1.96, 6.762, 7.675], ["Ru", 0.395, 3.298, 7.676], ["Ru", 4.282, 0.911, 8.544], ["Ru", 2.724, 4.379, 8.569], ["Ru", 0.435, 5.43, 9.324], ["Ru", 1.918, 2.006, 9.339], ["Ru", 2.696, 6.48, 10.21], ["Ru", 4.349, 3.07, 10.215], ["Ru", 0.392, 0.624, 11.038], ["Ru", 1.873, 4.184, 11.075], ["Ru", 4.245, 5.164, 11.722], ["Cl", 3.186, 1.74, 11.779], ["Ru", 1.853, 6.075, 12.971], ["Ru", 0.332, 2.764, 13.018], ["Ru", 2.557, 1.675, 13.991], ["Ru", 4.148, 5.115, 14.065], ["Ru", 0.278, 0.645, 14.679], ["Ru", 1.812, 4.093, 14.707], ["Ru", 2.564, 6.444, 15.519], ["Ru", 4.168, 2.975, 15.553], ["Ru", 1.8, 1.923, 16.421], ["Ru", 0.286, 5.361, 16.458], ["Ru", 4.165, 0.857, 17.232], ["Ru", 2.597, 4.313, 17.252], ["Ru", 0.257, 3.246, 18.084], ["Ru", 1.826, 6.701, 18.088], ["Ru", 2.606, 2.179, 18.91], ["Ru", 4.158, 5.627, 18.918], ["Ru", 0.26, 1.132, 19.768], ["Ru", 1.821, 4.577, 19.767], ["Ru", 2.601, 0.072, 20.599], ["Ru", 4.165, 3.51, 20.592], ["Ru", 0.26, 5.886, 21.432], ["Ru", 1.821, 2.445, 21.431], ["Ru", 2.604, 4.815, 22.255], ["Ru", 4.162, 1.375, 22.258]], "upper_crystal": {"fills_the_heights_above_A": 22.687, "vectors_A": [[-4.6836, 0.0, 0.0], [0.0, -6.8859, 0.0], [2.3418, -1.0619, 0.8369]], "atoms_A": [["Ru", 4.163, 5.64, 18.921], ["Ru", 2.602, 6.959, 20.595]]}}, "run_times": ["r²SCAN relaxation between two leads, in our DFT code (78 atoms): 11 s on one H200.", "r²SCAN relaxation of a bicrystal and its third vector, in our DFT code (120 atoms): 15 s on one H100.", "r²SCAN relaxation of a bicrystal and its third vector, in our DFT code (120 atoms): 37 s on 32 vCPUs (AMD EPYC).", "r²SCAN relaxation between two leads, in our DFT code, 2 runs (78 to 156 atoms): 14 to 28 s each on one H100.", "r²SCAN transmission in our DFT code, 2 runs (118 to 236 atoms): 134 to 266 s each on one H100.", "PBEsol transmission in our DFT code, 2 runs (118 to 236 atoms): 104 to 266 s each on one H100.", "LAK transmission in our DFT code, 2 runs (118 to 236 atoms): 140 to 341 s each on one H100.", "r²SCAN transmission in our DFT code (118 atoms): 574 s on 32 vCPUs (AMD EPYC).", "PBEsol transmission in our DFT code (118 atoms): 1,908 s on 32 vCPUs (Intel Xeon).", "LAK transmission in our DFT code (118 atoms): 1,221 s on 32 vCPUs (Intel Xeon).", "r²SCAN relaxation of a bicrystal and its third vector, in our DFT code, 2 runs (60 atoms): 25 to 99 s each on 16 vCPUs (AMD EPYC)."]}